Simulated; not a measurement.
{"formula": "As2O3", "space_group": "P2_1/c", "property": "Seebeck coefficient against doping and temperature", "of": {"carriers": "electrons"}, "method": {"name": "Boltzmann equation at a constant relaxation time, on r²SCAN's bands with spin–orbit coupling and without rVV10", "program": "The DFT code and BoltzTraP2 26.3.1", "known_error": "In our only tests with gaps over 1 eV in r²SCAN, on three oxides and TiCoSb, whose gaps reach 2.2 eV, it fell short of all 14 measured coefficients, typically by a third. Our checks add no k-points between the lines that a note describes, so a value can occasionally be off by several times what they show, above all where many bands cross near an edge, as in a supercell."}, "notes": ["Each mass is that of one parabolic band with as many electrons and the same conductivity or Seebeck coefficient.", "The values without an axis are for grains of all orientations side by side. In so low a symmetry the axes are the conductivity's principal ones, which are found anew at each doping and temperature.", "While one sign of carrier conducts, the coefficient depends on how the relaxation time changes with energy, and not on its length. The second set of values has scattering in proportion to the density of states, which in doped crystals missed measurements by more, nearly always falling short, and sometimes had the wrong sign.", "The highest power factor is sought among the dopings of 10¹⁷ to 10²¹ per cm³ that give the coefficient the carriers' own sign, and leave the Fermi level within 0.5 eV of the gap.", "Doping only moves the Fermi level in the static crystal's bands, which is crude at 10²¹ per cm³. Phonon drag and polarons are left out, and whether the crystal can be so doped or so heated isn't calculated.", "The remaining notes are on the crystal's structure and ground state.", "The gap in r²SCAN+rVV10 is typically 20 to 30% too narrow, by our tests."], "values": {"net_doping_per_cm3": [1e+18, 1e+19, 1e+20, 1e+21], "seebeck_coefficient_microvolt_per_K": {"300 K": [-546, -349, -165, -53], "600 K": [-645, -448, -255, -103], "900 K": [-711, -513, -318, -145]}, "seebeck_coefficient_with_scattering_by_density_of_states_microvolt_per_K": {"300 K": [-492, -296, -115, 6], "600 K": [-577, -379, -186, -23], "900 K": [-634, -436, -240, -62]}, "seebeck_coefficient_by_axis_microvolt_per_K": {"best conducting": {"300 K": [-543, -346, -162, -43], "600 K": [-638, -440, -247, -92], "900 K": [-700, -502, -307, -134]}, "second": {"300 K": [-546, -349, -165, -51], "600 K": [-644, -446, -254, -104], "900 K": [-711, -513, -318, -149]}, "third": {"300 K": [-552, -355, -174, -74], "600 K": [-668, -470, -279, -122], "900 K": [-733, -535, -340, -161]}}, "conductivity_over_relaxation_time_1e18_per_ohm_m_s": {"300 K": [0.03, 0.3, 2.9, 20], "600 K": [0.024, 0.24, 2.3, 17], "900 K": [0.018, 0.18, 1.7, 14]}, "conductivity_over_relaxation_time_by_axis_1e18_per_ohm_m_s": {"best conducting": {"300 K": [0.042, 0.42, 4.0, 25], "600 K": [0.033, 0.33, 3.1, 21], "900 K": [0.023, 0.23, 2.2, 17]}, "second": {"300 K": [0.033, 0.33, 3.2, 21], "600 K": [0.027, 0.26, 2.5, 18], "900 K": [0.02, 0.2, 1.9, 15]}, "third": {"300 K": [0.015, 0.15, 1.4, 13], "600 K": [0.013, 0.13, 1.3, 11], "900 K": [0.011, 0.11, 1.1, 9.2]}}, "fermi_level_above_the_conduction_band_bottom_eV": {"300 K": [-0.1, -0.04, 0.04, 0.19], "600 K": [-0.26, -0.14, -0.02, 0.16], "900 K": [-0.46, -0.28, -0.1, 0.12]}, "conductivity_mass_in_electron_masses": {"300 K": [0.93, 0.94, 0.98, 1.4], "600 K": [1.2, 1.2, 1.2, 1.7], "900 K": [1.6, 1.6, 1.6, 2.1]}, "seebeck_mass_in_electron_masses": {"300 K": [1.5, 1.5, 1.5, 1.8], "600 K": [1.6, 1.6, 1.6, 1.9], "900 K": [1.8, 1.8, 1.8, 1.9]}, "highest_power_factor_over_relaxation_time_1e10_W_per_m_K2_s": {"300 K": 7.9, "600 K": 19, "900 K": 29}, "doping_at_that_power_factor_per_cm3": {"300 K": 1e+20, "600 K": 4e+20, "900 K": 7e+20}, "seebeck_coefficient_at_that_power_factor_microvolt_per_K": {"300 K": -139, "600 K": -150, "900 K": -165}, "gap_of_these_bands_eV": 4.23}, "structure": {"cell": {"a": 4.525, "b": 12.844, "c": 6.68, "beta": 127.92}, "sites": [["As", "4e", 0.1551, 0.1481, 0.1493], ["As", "4e", 0.2852, 0.099, 0.7413], ["O", "4e", -0.0006, 0.5997, 0.6564], ["O", "4e", 0.1408, 0.2176, 0.5678], ["O", "4e", 0.3129, 0.6399, 0.4491]], "relaxed_in": "r²SCAN+rVV10", "starting_structure": "a measured one from the Crystallography Open Database"}, "ground_state": {"method": "r²SCAN+rVV10", "program": "dft", "energy_above_hull_meV_per_atom": 0, "magnetic_order": "none"}, "notes_on_the_results": {"notes": ["The bands have a gap of 4.23 eV, against a gap of 4.24 eV without spin–orbit coupling.", "The sums count the calculated bands' states within 1.2 eV of the band edges, with BoltzTraP2's limit on the Fermi function's argument (fd._FD_XMAX) set to 60. For the second set, our script finds the mean squared velocity at each energy in bins of 0.005 meV, on up to eight randomly shifted k-meshes.", "BoltzTraP2 interpolated the bands from 1,269 k-points that symmetry leaves distinct, and misses further points near the edges by about 1 meV. The crystal's lattice planes lie up to 12.8 Å apart, so each k-point near a band edge was put on a line of 16 across the zone, at right angles to those planes. As a check, the sums were repeated with lines of half as many, and with a Fourier series that is smoother from one line to the next, each time with other random shifts. That changes the given tables of Seebeck coefficients and conductivities by 3% or less, with a coefficient's size taken as at least 86 μV/K and at most 500."]}, "run_times": {"this_property": ["r²SCAN single point (20 atoms, 30 k-points): 7 s on 4 vCPUs (AMD EPYC).", "r²SCAN single point (20 atoms, 120 k-points): 7 s on 16 vCPUs (AMD EPYC).", "r²SCAN single point with band energies, 3 runs (20 atoms, 30 k-points): from 7 s (bands at 45 k-points) to 24 s (bands at 55 k-points) on 16 vCPUs, summing to 42 s.", "r²SCAN+SOC single point with band energies, 3 runs (20 atoms, 30 k-points): from 34 s (bands at 47 k-points) to 80 s (bands at 193 k-points) on 16 vCPUs (AMD EPYC), summing to 2.6 min.", "r²SCAN+SOC single point with band energies, 5 runs (20 atoms, 30 k-points, bands at 202 k-points): 85 s to 3.6 min each on 16 vCPUs (Intel Xeon), summing to 13 min.", "BoltzTraP2, band interpolation and Boltzmann transport, 3 runs (20 atoms, 15 bands): from 31 s (682 irreducible k-points) to 67 s (1,269 irreducible k-points) on 4 vCPUs (AMD EPYC), summing to 2.4 min.", "Together these used 4.6 vCPU-hours."]}}